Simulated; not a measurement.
{"material": "amorphous SiO₂/largely crystalline HfO₂ with an oxide layer of 75% Gd and 25% Ba", "family": "dipole layers between amorphous silica and largely crystalline hafnia", "design": {"dopant": "Ba", "codopant": "Gd", "share": 75}, "added_cations_1e14_per_cm2": {"Ba": 1.81, "Gd": 5.44}, "method": "Learned potentials made this structure. NEP89 quenched the two films, and PET-MAD relaxed them, and then, with every mass set to 25 u, melted the middle of the stack at 5000 K, held it at 3200 K for 4.5 ps, cooled it to 1400 K in 9 ps and then to 100 K, and relaxed it. r²SCAN in VASP at 420 eV (PAW, Γ point, dipole correction) then relaxed it for up to 12 steps, towards 0.12 eV/Å. Atoms tagged 0 stayed where the potentials put them, and those tagged 2 moved as one body. A threshold shift is the vacuum step of a blank, which is the same stack with a layer of HfO₂, less this stack's. The learned potential is poor for open 4f shells, so it melted Y in place of Gd, and only the DFT relaxation tells the two apart. There Gd is trivalent, with its 4f electrons held in the core, so their levels are left out of the gap. Our DFT code has no PAW file of Eu, Gd or Yb with 4f in the core, so VASP calculated these cells. The undoped ones are our DFT code's.", "check_against_measurements": "This method missed its check: for six elements, differences between mean shifts were 0.32 V off, where 0.25 was allowed and predicting no change gives 0.44. That supports a large change's direction, and not its size. The other quantities are unchecked. No measured shift was compared for Ba. Measured with Gd alone, in other stacks: about −0.35 V from a cap of unknown dose, though +0.11 V without the gate's silicon overlayer (Caraveo-Frescas et al., Applied Physics Letters, 2012).", "limits": "There is no silicon channel, gate metal or fixed charge, and the layer was put at the interface by hand. The potentials have no explicit long-range electrostatics. PET-MAD's energies favour large dipoles more than r²SCAN's do, so it probably exaggerates differences between layers. The slab's free faces can set its gap. The melt's height is fixed by an assumed volume for each oxide, which the added thickness mostly repeats.", "note": "This is one small glass. Its step scatters from glass to glass by 0.6 to 1.2 V, depending on the layer, so only the mean of many is a prediction. A state's shares are of its weight inside VASP's PAW spheres, and another division would give other shares.", "zero_of_the_shifts": "The blank only adds HfO₂ to HfO₂, which should shift nothing, yet its vacuum step lies 0.26 ± 0.05 V from that of the stack with no layer, for an unknown cause. So the zero of these shifts is unsure by about that much, and those from the blank were mostly more negative than the measured ones.", "threshold_shift_of_all_cells_V": {"mean": -0.857, "standard_error": 0.074, "cells": 128, "mean_from_the_stack_with_no_layer": -0.592}, "r2SCAN": {"vacuum_step_hafnia_less_silica_eV": -0.075, "slab_gap_eV": 3.952, "highest_filled_state_shares": {"O": 0.95, "Si": 0.0, "Hf": 0.04, "Gd": 0.0, "Ba": 0.0}, "lowest_empty_state_shares": {"O": 0.31, "Si": 0.1, "Hf": 0.39, "Gd": 0.19, "Ba": 0.01}, "threshold_shift_V": -1.095, "largest_force_left_eV_per_angstrom": 0.184, "dopants": {"Ba": {"effective_coordination_number": 5.63, "oxygen_bond_angstrom": 2.778, "share_of_its_oxygens_on_Si": 0.55, "share_of_its_oxygens_on_Hf": 0.45}, "Gd": {"effective_coordination_number": 5.4, "oxygen_bond_angstrom": 2.272, "share_of_its_oxygens_on_Si": 0.34, "share_of_its_oxygens_on_Hf": 0.66}}, "Si_O_Si_bridges": 42, "oxygens_on_one_Si": 12, "O_O_bonds": 0}, "structure_from_the_learned_potentials": {"cell_angstrom": [10.5, 10.5, 29.0], "elements": "O O O O O Si Si O O O O O O O Si O O Si O O O Si Si Si Si O O Si O O O Si O Si O O O O O O O Si O O O Si O Si O O Si Si O O Si O Si O O Si Si O O O Si O Si O O Si O Si Hf Hf Hf Hf Hf O O O O Hf O O Hf O Hf Hf Hf O O O O Hf O Hf O O O O O O O O O O O O O O O Hf Hf O Hf O Hf O O O Hf O Hf O O O O Hf O Hf O Hf Hf Hf O O O O O O O O O Hf Gd O Gd Gd Ba O O O O O Gd Ba O O Gd O Gd O O", "tags": "1110111100111110000111101000101100000110110110000100000100101100011000012121212121222121221112221112222122112112122122121111221111112122122122111111111111111111111", "positions_angstrom": [[5.586, 5.244, 13.995], [2.581, 7.466, 10.196], [2.171, 4.573, 9.84], [6.349, 4.383, 5.58], [8.33, 9.74, 11.804], [2.739, 7.188, 11.798], [1.788, 4.486, 11.407], [4.222, 6.857, 12.279], [3.03, 7.819, 5.932], [0.044, 4.913, 8.31], [10.07, 0.348, 9.754], [8.157, 5.104, 10.813], [2.249, 8.507, 12.594], [5.413, 4.644, 11.024], [2.084, 10.034, 11.979], [4.617, 9.996, 6.1], [5.6, 1.878, 5.586], [1.66, 4.864, 8.367], [2.139, 3.711, 7.334], [1.784, 5.932, 12.12], [6.642, 7.468, 12.671], [6.685, 4.819, 10.006], [2.479, 8.798, 9.267], [7.954, 4.515, 5.844], [5.409, 6.75, 13.418], [3.749, 8.804, 8.281], [10.024, 2.492, 7.266], [2.183, 3.877, 5.713], [6.763, 3.32, 9.358], [4.959, 3.397, 7.659], [0.46, 10.286, 12.127], [9.193, 3.741, 11.166], [3.728, 3.622, 5.283], [8.817, 10.15, 5.98], [9.662, 0.844, 5.248], [1.021, 2.878, 5.118], [1.15, 9.013, 8.279], [5.414, 2.557, 12.71], [6.91, 8.739, 9.292], [2.187, 6.271, 7.771], [0.258, 3.986, 11.634], [4.606, 3.255, 11.526], [5.723, 0.973, 8.059], [9.817, 8.535, 10.086], [2.467, 9.99, 10.372], [6.803, 7.678, 8.131], [1.872, 5.429, 5.305], [10.202, 9.527, 8.763], [5.679, 7.827, 6.962], [2.996, 0.53, 12.776], [5.149, 3.364, 6.032], [10.038, 2.383, 5.638], [9.385, 9.998, 7.481], [8.171, 4.303, 7.459], [5.798, 0.552, 6.477], [4.552, 2.3, 10.151], [9.48, 3.697, 8.208], [8.848, 3.365, 5.098], [8.44, 2.924, 12.275], [4.233, 8.568, 6.767], [1.567, 5.636, 16.323], [9.321, 3.1, 9.683], [7.244, 10.468, 6.097], [8.555, 5.945, 5.328], [9.135, 7.288, 6.047], [3.027, 3.585, 11.992], [5.494, 2.417, 8.83], [8.223, 7.359, 7.406], [0.26, 7.228, 6.224], [1.817, 6.752, 6.26], [8.934, 8.699, 5.245], [9.732, 10.004, 11.115], [0.959, 1.384, 23.466], [10.38, 5.019, 19.623], [3.554, 3.135, 22.381], [4.983, 8.232, 19.76], [8.802, 6.635, 22.358], [1.374, 1.618, 18.104], [2.437, 4.883, 22.085], [4.115, 4.652, 18.18], [7.682, 4.886, 22.073], [10.444, 1.41, 19.673], [4.925, 3.139, 23.854], [7.367, 10.129, 23.891], [6.219, 1.383, 23.477], [9.062, 10.295, 20.241], [3.555, 6.636, 22.378], [9.593, 4.664, 15.874], [8.8, 10.134, 22.357], [2.111, 3.132, 23.902], [1.41, 4.763, 17.717], [9.004, 3.007, 20.092], [10.457, 10.478, 15.24], [6.219, 4.884, 23.474], [10.169, 3.134, 23.833], [0.963, 4.882, 23.468], [3.796, 10.186, 20.221], [7.036, 1.292, 14.881], [6.653, 3.586, 16.651], [4.964, 1.391, 21.896], [4.964, 8.385, 21.894], [7.368, 6.635, 23.889], [2.11, 6.635, 23.895], [1.023, 10.052, 19.778], [7.683, 8.384, 22.07], [10.211, 1.388, 21.876], [9.386, 2.787, 15.271], [6.295, 3.296, 19.689], [10.212, 8.388, 21.878], [3.769, 3.111, 20.282], [1.758, 8.982, 16.643], [6.221, 8.382, 23.473], [3.651, 8.481, 16.011], [7.367, 3.136, 23.891], [0.963, 8.386, 23.465], [1.123, 6.588, 19.603], [3.552, 10.138, 22.377], [4.923, 10.138, 23.849], [3.845, 3.113, 15.818], [2.108, 10.135, 23.898], [8.828, 0.929, 15.802], [3.826, 6.624, 20.33], [2.6, 3.225, 18.596], [6.221, 9.858, 19.826], [10.17, 6.636, 23.832], [4.923, 6.636, 23.854], [9.107, 1.362, 17.87], [10.288, 8.682, 16.264], [6.611, 1.229, 18.144], [7.749, 3.025, 18.357], [1.045, 3.315, 19.919], [5.126, 5.054, 19.813], [8.8, 3.135, 22.358], [0.093, 8.188, 19.908], [2.436, 1.387, 22.083], [10.212, 4.883, 21.88], [4.12, 10.353, 15.602], [2.438, 8.388, 22.085], [4.962, 4.889, 21.895], [9.155, 6.631, 20.261], [10.167, 10.14, 23.831], [7.683, 1.384, 22.08], [4.239, 8.603, 17.885], [5.251, 1.273, 19.799], [5.27, 1.594, 16.349], [1.067, 4.554, 15.202], [2.576, 10.308, 18.352], [7.202, 3.476, 13.943], [1.798, 2.039, 14.529], [0.219, 6.646, 16.184], [3.993, 1.55, 18.242], [9.776, 8.567, 18.139], [8.329, 9.497, 16.312], [6.579, 6.228, 9.145], [7.908, 9.856, 18.512], [5.637, 10.397, 13.051], [6.156, 6.686, 19.249], [4.956, 7.687, 14.694], [7.811, 7.701, 10.949], [2.971, 6.375, 16.065], [4.841, 4.924, 16.114], [8.324, 5.248, 14.633], [9.129, 4.57, 17.913]]}, "structure_after_r2SCAN": {"cell_angstrom": [10.5, 10.5, 29.0], "elements": "O O O O O Si Si O O O O O O O Si O O Si O O O Si Si Si Si O O Si O O O Si O Si O O O O O O O Si O O O Si O Si O O Si Si O O Si O Si O O Si Si O O O Si O Si O O Si O Si Hf Hf Hf Hf Hf O O O O Hf O O Hf O Hf Hf Hf O O O O Hf O Hf O O O O O O O O O O O O O O O Hf Hf O Hf O Hf O O O Hf O Hf O O O O Hf O Hf O Hf Hf Hf O O O O O O O O O Hf Gd O Gd Gd Ba O O O O O Gd Ba O O Gd O Gd O O", "tags": "1110111100111110000111101000101100000110110110000100000100101100011000012121212121222121221112221112222122112112122122121111221111112122122122111111111111111111111", "positions_angstrom": [[5.552, 5.318, 13.832], [2.54, 7.508, 10.188], [2.17, 4.614, 9.841], [6.349, 4.383, 5.58], [8.33, 9.776, 11.795], [2.722, 7.272, 11.787], [1.769, 4.557, 11.403], [4.225, 6.981, 12.215], [3.03, 7.819, 5.932], [0.044, 4.913, 8.31], [10.05, 0.37, 9.725], [8.097, 5.077, 10.83], [2.239, 8.599, 12.577], [5.322, 4.675, 10.926], [2.082, 10.128, 11.952], [4.617, 9.996, 6.1], [5.6, 1.878, 5.586], [1.66, 4.864, 8.367], [2.139, 3.711, 7.334], [1.788, 6.0, 12.122], [6.606, 7.653, 12.692], [6.648, 4.814, 9.98], [2.476, 8.833, 9.261], [7.954, 4.515, 5.844], [5.386, 6.854, 13.374], [3.749, 8.804, 8.281], [10.024, 2.492, 7.266], [2.183, 3.877, 5.713], [6.749, 3.297, 9.367], [4.959, 3.397, 7.659], [0.455, 10.362, 12.096], [9.174, 3.745, 11.167], [3.728, 3.622, 5.283], [8.817, 10.15, 5.98], [9.662, 0.844, 5.248], [1.021, 2.878, 5.118], [1.15, 9.013, 8.279], [5.402, 2.62, 12.648], [6.91, 8.742, 9.29], [2.187, 6.271, 7.771], [0.236, 4.065, 11.612], [4.55, 3.287, 11.486], [5.723, 0.973, 8.059], [9.83, 8.559, 10.094], [2.466, 10.043, 10.343], [6.803, 7.678, 8.131], [1.872, 5.429, 5.305], [10.202, 9.527, 8.763], [5.679, 7.827, 6.962], [2.97, 0.662, 12.72], [5.149, 3.364, 6.032], [10.038, 2.383, 5.638], [9.385, 9.998, 7.481], [8.171, 4.303, 7.459], [5.798, 0.552, 6.477], [4.492, 2.311, 10.124], [9.48, 3.697, 8.208], [8.848, 3.365, 5.098], [8.479, 2.873, 12.266], [4.233, 8.568, 6.767], [1.417, 5.856, 16.178], [9.313, 3.114, 9.682], [7.244, 10.468, 6.097], [8.555, 5.945, 5.328], [9.135, 7.288, 6.047], [2.99, 3.632, 11.983], [5.473, 2.409, 8.833], [8.223, 7.359, 7.406], [0.26, 7.228, 6.224], [1.817, 6.752, 6.26], [8.934, 8.699, 5.245], [9.725, 10.052, 11.103], [0.789, 1.631, 23.315], [10.196, 5.259, 19.499], [3.383, 3.381, 22.23], [4.817, 8.456, 19.632], [8.632, 6.881, 22.207], [1.184, 1.849, 17.997], [2.267, 5.13, 21.935], [3.926, 4.851, 18.042], [7.512, 5.132, 21.923], [10.268, 1.638, 19.558], [4.754, 3.385, 23.704], [7.196, 10.375, 23.74], [6.048, 1.629, 23.327], [8.89, 10.522, 20.098], [3.384, 6.883, 22.228], [9.471, 4.91, 15.786], [8.63, 10.381, 22.206], [1.94, 3.378, 23.752], [1.229, 4.959, 17.546], [8.82, 3.233, 19.965], [10.391, 10.754, 15.154], [6.049, 5.131, 23.324], [9.998, 3.38, 23.682], [0.793, 5.128, 23.317], [3.626, 10.429, 20.085], [6.967, 1.467, 14.813], [6.528, 3.786, 16.505], [4.793, 1.637, 21.745], [4.794, 8.631, 21.744], [7.197, 6.881, 23.738], [1.939, 6.881, 23.744], [0.856, 10.303, 19.702], [7.513, 8.63, 21.92], [10.041, 1.634, 21.726], [9.252, 3.029, 15.228], [6.109, 3.564, 19.526], [10.041, 8.635, 21.727], [3.585, 3.352, 20.141], [1.682, 9.194, 16.397], [6.05, 8.628, 23.322], [3.557, 8.654, 15.888], [7.197, 3.382, 23.74], [0.792, 8.632, 23.315], [0.945, 6.814, 19.434], [3.382, 10.384, 22.227], [4.753, 10.384, 23.699], [3.695, 3.341, 15.621], [1.938, 10.382, 23.748], [8.746, 1.153, 15.72], [3.648, 6.867, 20.186], [2.416, 3.448, 18.473], [6.034, 10.082, 19.691], [10.0, 6.882, 23.682], [4.753, 6.882, 23.704], [8.946, 1.575, 17.765], [10.185, 8.917, 16.089], [6.445, 1.463, 18.056], [7.581, 3.25, 18.249], [0.855, 3.563, 19.775], [4.927, 5.29, 19.673], [8.63, 3.382, 22.207], [-0.06, 8.418, 19.777], [2.265, 1.633, 21.932], [10.041, 5.129, 21.729], [4.171, 10.453, 15.391], [2.268, 8.635, 21.934], [4.791, 5.136, 21.744], [8.997, 6.901, 20.099], [9.997, 10.387, 23.681], [7.512, 1.63, 21.929], [4.116, 8.842, 17.746], [5.063, 1.487, 19.662], [5.116, 1.8, 16.212], [0.912, 4.801, 15.031], [2.377, 10.502, 18.21], [7.17, 3.61, 13.886], [1.652, 2.26, 14.361], [0.077, 6.876, 16.072], [3.808, 1.775, 18.099], [9.767, 8.894, 17.97], [8.247, 9.7, 16.123], [6.584, 6.221, 9.112], [7.737, 10.043, 18.358], [5.688, 10.482, 13.041], [5.969, 6.911, 19.118], [4.893, 7.666, 14.712], [7.82, 7.698, 10.975], [2.816, 6.597, 15.946], [4.728, 5.166, 15.984], [8.252, 5.481, 14.504], [8.949, 4.802, 17.81]]}, "run_times": ["melt and quench of 2 cells with the learned potential PET-MAD, 64 runs (163 atoms): 2,073 to 5,103 s each on 4 vCPUs (AMD EPYC, Intel Xeon).", "r²SCAN relaxation in VASP, 128 runs (163 atoms): 1,079 to 4,768 s each on 16 vCPUs (AMD EPYC, Intel Xeon).", "HSE06 single point in VASP, 4 runs (163 atoms): 1,829 to 2,457 s each on 16 vCPUs (AMD EPYC, Intel Xeon)."]}